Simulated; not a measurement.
{"formula": "SrYAl3O7", "space_group": "Cmm2", "property": "electronic permittivity and Born charges", "method": {"name": "HSE06 perturbation theory, with the ions held, on the structure from r²SCAN", "program": "dft", "known_error": "In our tests of HSE06 on 19 crystals without moments, the electronic permittivity was typically 2% from the measured one, and at worst 35% too low."}, "notes": ["The indices and the reflectance, at normal incidence, hold well below the gap and above the vibrations, and the polarisability is by Clausius and Mossotti's relation. A single permittivity is a mean over directions, and the single index and the reflectance follow from the mean electronic permittivity. The principal indices are listed lowest first, and the birefringence is their spread.", "Tensors have x along a and y in the plane of a and b, and a Born tensor is that of the atom at its site's listed position, with a row for each direction of the field. An element's sites are numbered in the structure's order.", "The structure's stability wasn't tested in HSE06.", "The remaining notes are on the crystal's structure and ground state.", "The gap in r²SCAN is typically 20 to 30% too narrow, by our tests."], "values": {"electronic_permittivity": 2.95, "refractive_index": 1.72, "principal_refractive_indices": [1.708, 1.715, 1.733], "birefringence": 0.026, "reflectance_below_the_gap": 0.07, "electronic_polarisability_Å3_per_formula_unit": 14.6, "electronic_permittivity_tensor": [[3.0, 0, 0], [0, 2.92, 0], [0, 0, 2.94]], "born_charges_e": [{"site": "Sr", "mean": 2.48, "tensor": [[2.4, 0, 0], [0, 2.66, -0.18], [0, -0.21, 2.37]]}, {"site": "Y", "mean": 3.64, "tensor": [[4.23, 0, -0.02], [0, 3.06, 0], [0.03, 0, 3.62]]}, {"site": "Al1", "mean": 2.64, "tensor": [[2.59, -0.27, 0], [-0.16, 2.97, 0], [0, 0, 2.37]]}, {"site": "Al2", "mean": 2.48, "tensor": [[2.5, 0, 0.09], [0, 2.33, 0], [0, 0, 2.61]]}, {"site": "Al3", "mean": 2.44, "tensor": [[2.41, 0, 0], [0, 2.27, -0.16], [0, 0.02, 2.64]]}, {"site": "O1", "mean": -1.97, "tensor": [[-2.5, 0, 0], [0, -1.58, 0], [0, 0, -1.83]]}, {"site": "O2", "mean": -2.01, "tensor": [[-1.82, 0, 0], [0, -2.06, 0], [0, 0, -2.14]]}, {"site": "O3", "mean": -2.05, "tensor": [[-2.31, 0, -0.31], [0, -1.58, 0], [-0.33, 0, -2.25]]}, {"site": "O4", "mean": -2.03, "tensor": [[-1.99, 0, 0], [0, -1.93, 0.2], [0, 0.24, -2.16]]}, {"site": "O5", "mean": -1.88, "tensor": [[-2.04, 0.19, 0.19], [0.18, -1.83, 0.04], [0.21, -0.03, -1.77]]}, {"site": "O6", "mean": -1.93, "tensor": [[-1.79, 0.03, 0.19], [0.02, -2.15, -0.29], [0.17, -0.31, -1.84]]}]}, "structure": {"cell": {"a": 10.906, "b": 11.109, "c": 5.118}, "sites": [["Sr", "4e", 0, 0.1611, 0], ["Y", "4d", 0.3405, 0, 0.0268], ["Al", "4c", 0.25, 0.25, 0.4998], ["Al", "4d", 0.1498, 0, 0.47], ["Al", "4e", 0, 0.3601, 0.5496], ["O", "2a", 0, 0, 0.3583], ["O", "2b", 0, 0.5, 0.7127], ["O", "4d", 0.1628, 0, 0.8054], ["O", "4e", 0, 0.3746, 0.2106], ["O", "8f", 0.1257, 0.2897, 0.6952], ["O", "8f", 0.2203, 0.122, 0.3034]], "relaxed_in": "r²SCAN", "starting_structure": "a calculated one from the Materials Project"}, "ground_state": {"method": "r²SCAN", "program": "dft", "energy_above_hull_meV_per_atom": 18, "magnetic_order": "none"}, "run_times": {"this_property": ["HSE06 single point (24 atoms, 8 k-points): 13 s on 16 vCPUs (AMD EPYC).", "HSE06 DFPT permittivity and Born charges with their ground state (24 atoms, 8 k-points, further k-points of its own for the field's response): 45 s on 16 vCPUs (AMD EPYC).", "Together these used 15 vCPU-minutes."]}}